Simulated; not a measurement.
{"film": "amorphous In–Ga–Zn oxide (In:Ga:Zn = 2:1:2)", "defect": "one H in an oxygen vacancy", "series": "Single H atoms in oxygen vacancies in amorphous In–Ga–Zn oxide (In:Ga:Zn = 2:1:2), from site to site", "method": "Plane-wave PAW DFT in our DFT code, at the one k-point (¼, ¼, ¼) and at the film's own fixed lattice. r²SCAN found the structures, with the middle of a smooth cutoff at 330 eV in the searches and then at 540 eV. HSE06, DD-PBE0 and HISS are single points at those structures, at 510 eV. DD-PBE0 has 1/ε∞ = 0.265 of exact exchange, by the film's calculated ε∞, and HISS is a double range-separated hybrid. An even number of electrons was relaxed without spin, and then tested for a lower magnetic state in r²SCAN, but in the hybrids only at saddles with a narrow gap. \"HSE06, relaxed\" is no single point, but has each structure converged again in HSE06. At each charge DFT relaxed starting structures about the site, and for a full shell that stayed there a learned potential proposed more. The lowest form at the site was taken, which needn't be the lowest in the cell. Where hops were searched, it then settled, step by step, into any lower minimum that it reaches with its electrons kept, either over less than 0.2 eV or, if that minimum is no hop away, by a way no higher than its lowest hop. Values are for the settled form unless they say otherwise. Only forms with the H on metal were searched, and a hydroxyl beside trapped electrons may lie lower. Further electrons count as the defect's if a metal within 4.2 Å of the H has a good share of them, so their trap may be a new bond beside it. Some starts at −1 moved metals or an O by 1 to 3 Å to make room for one, and how fast such a form arises is unknown. The learned potential followed up only the first round of those starts, and only where that gave a new or lower form. A formation energy has the Fermi level at the conduction edge, counts O from ½O₂ and H from ½H₂ at rest, and has Kumagai and Oba's correction for a charge's images. A level (q/q′) is the Fermi level at which those charges tie. Levels are counted from the same method's conduction edge in the perfect cell, with its atoms at rest, so a negative one is in the gap and a positive one in the band. That edge is at Γ, from a 2×2×2 mesh. Electrons that spread over more than a quarter of the atoms are the band's, and give no value. Atoms' shares and charges, lengths and harmonic wavenumbers are r²SCAN's. A free energy adds the ideal gas and three modes for each atom that comes or goes, and no other change in the film's vibrations or edges. To see whether the glass itself had relaxed, each full shell's form was undone, with any missing O put back in the best of up to 25 holes. A form one hop away wasn't, and may include such a gain. It's the end of one of the lowest few hops, and others may end lower. In, Ga and Zn count as bonded to O within 2.65, 2.35 and 2.5 Å, and to H within 2.45, 2.2 and 2.25. A bond to O is broken or made if it passes that by 0.15 Å on both sides. Coordinates are in Å from the O, the vacant site, the H or the middle of two H.", "film's_making": "The film is modelled by 7 cubic, periodic and stoichiometric cells of 161 atoms, with no surface and no hydrogen of their own. A learned potential cooled each from a melt, at 10 K/ps from 1,900 to 700 K, at no pressure. 1 more of this film's cells was dropped for beginning to crystallise. r²SCAN relaxed the cells to zero pressure, though a cube keeps a shear stress of about 1 GPa, and aged them: it put a vacancy (neutral, and +2) or a proton at each O, or a hydride beside each metal atom, relaxed, undid that and relaxed again, and kept any form that was over 0.04 eV lower with no O–O or metal–metal bond. A wider search can still find lower ones. A sputtered or ALD film isn't made so, and its structure may differ.", "known_errors": "At 34 sites r²SCAN's search was repeated with twice the effort and another seed. Of their 60 forms, 49 kept their energy within 0.05 eV. Seven came out lower, by up to 0.4 eV (about 30% of r²SCAN's gap), and four higher, by up to 0.75. Forms in five compositions were relaxed again in cells eight times as large, in r²SCAN at the lower cutoff and with no new search. Some bare vacancies then gave their electrons to the band, and fell by 0.4 to 1.5 eV (30% of r²SCAN's gap or more), so the small cell can hold forms that a film wouldn't. They were all three neutral ones whose filled level lay within 0.3 eV of the conduction edge, three of 13 from there to 0.7, and seven of nine at +1 within 0.6, but none of 13 deeper forms. With electrons kept at the defect, 39 levels moved by 0.05 eV (root mean square; 4% of that gap), and 81 formation energies by 0.06, but 20 others, in which more than five atoms move over 0.5 Å, by 0.18 (15%). At the same structures, 16 r²SCAN levels differed in VASP by 0.04 eV, and 40 formation energies by 0.07 (root mean squares; 3 and 5% of the gap). From each method's conduction edge, 29 levels lay on average 0.57 eV higher in r²SCAN than in the RPA with G₀W₀'s edge, and 0.40 higher in HSE06 (19 and 14% of G₀W₀'s gap). DD-PBE0's and HISS's differed from the RPA's by 2 and 5% of it (root mean squares), though their gaps are 17% wider. Those tests were made before starts that rearrange the film were added at −1. With about twice the starts, that form's energy then stayed within 0.05 eV at 11 of 16 sites, fell at two, by up to 0.7 eV (about half of r²SCAN's gap), and rose at three, by up to 0.5. In cells eight times as large, 20 forms with two electrons trapped beside one H were relaxed again too. Five of the nine whose filled level lay over r²SCAN's conduction edge or within 0.3 eV of it gave them to the band, but none of 11 deeper ones. With their electrons kept, their levels moved by 0.05 eV (root mean square; 3% of r²SCAN's gap). ", "lab_check": "We found no measured thermodynamic level or formation energy of this defect in an amorphous film, so those and their trends with composition are unchecked. In crystalline ZnO, r²SCAN makes H on an O site a shallow donor, as is observed. Five of hydrogen's harmonic wavenumbers in crystalline ZnO and In₂O₃ were 5.3% from measured ones in r²SCAN (root mean square, with the stretches' anharmonicity taken out), which just misses our bar of 5%. This defect's two were 8% low and 5% high. HSE06's gap of amorphous InGaZnO₄ is 21% under measured ones, and DD-PBE0's and HISS's are 8 to 9% over.", "cell": {"atoms": "In28 Ga14 Zn28 O91", "side_Å": 12.62, "film's_density_g/cm³": 6.03}, "site": "cell 3, site 140 (In2Zn2), an O that was chosen at random, apart from its cell's others", "that_O_in_the_perfect_film": {"its_metals_(and_how_many_O_each_has)": "Zn at 1.93 Å (4 O), Zn at 1.93 Å (4 O), In at 2.16 Å (6 O), In at 2.22 Å (6 O)", "Bader_charge_e": -1.28, "electron's_potential_energy_over_the_mean_at_O_eV": -0.21, "atoms_within_3.5_Å_xyz": "O 0.00 0.00 0.00; Zn 0.59 -1.78 0.43; Zn -1.23 -0.24 -1.47; In 1.44 1.60 -0.12; In -1.34 0.93 1.50; O -2.45 0.98 -0.46; O 0.22 2.34 1.67; O 1.58 -2.16 -1.23; O 2.41 0.59 1.61; O -0.16 -0.37 2.98; O 0.53 2.29 -1.96; O -2.60 -1.73 -1.02; O -0.74 -3.01 1.10; Ga 1.72 -0.61 2.88; O -2.70 -0.65 1.98; O 1.87 -2.24 1.81; O 2.97 0.94 -1.57"}, "cell's_gap_eV": {"r²SCAN": 1.2, "HSE06": 2.32, "DD-PBE0": 3.15, "HISS": 3.23, "HSE06, relaxed": 2.36}, "calculated_static_permittivity_in_the_correction": 13.2, "charges": [{"charge": "+1", "starting_structures": "28", "hydrogen_is": "H on metal", "hydrogen": [{"nearest_O_Å": 2.642, "its_metals": "Zn at 1.72 Å (3 O), Zn at 1.72 Å (3 O), In at 2.34 Å (5 O)", "Bader_charge_e": -0.47}], "from_the_chosen_site_Å": 0.35, "film's_change": {"furthest_move": "O by 0.75 Å", "move_over_0.5_Å": "1 O", "bonds_broken": "1 Zn–O", "bonds_made": "2 In–O"}, "atoms_within_3.5_Å_xyz": "H 0.00 0.00 0.00; Zn 0.44 -1.54 0.61; Zn -1.30 -0.07 -1.13; In 1.37 1.90 0.10; O 1.49 -1.94 -1.00; O -2.38 1.21 -0.10; In -1.69 1.27 2.04; O 2.29 0.81 1.74; O 0.42 2.47 -1.71; O 0.02 2.47 1.77; O -0.25 -0.16 3.10; O -0.86 -2.75 1.31; O -2.70 -1.48 -0.75; O 1.75 -2.01 1.97; Zn 0.17 -2.11 -2.56; O -1.36 -0.89 -2.91; O 2.88 1.20 -1.33; Ga 1.61 -0.38 3.04; Zn 3.14 -0.77 -1.31; O 1.22 0.15 -3.26", "H's_wavenumbers_cm⁻¹": [1352, 1047, 633], "formation_energy_eV": {"r²SCAN": 3.2, "HSE06": 3.27, "DD-PBE0": 3.65, "HISS": 3.94, "HSE06, relaxed": 3.3}, "of_which_the_images'_correction_in_r²SCAN_eV": 0.09, "a_lower_form_one_hop_away": {"hop": "from H on metal to a hydroxyl", "barrier_in_r²SCAN_eV": 1.52, "formation_energy_eV": {"r²SCAN": 3.11, "HSE06": 3.13, "DD-PBE0": 3.52, "HISS": 3.91, "HSE06, relaxed": 3.16}}, "to_add_for_a_free_energy_eV": {"for its O, against 0.2 bar of O₂": {"100 °C": -0.4}, "for its H, against 0.05 bar of H₂": {"100 °C": 0.3}, "note": "Those two gases can't be in equilibrium together. In H₂, water sets a far lower potential for O, which wasn't calculated."}}, {"charge": "0", "starting_structures": "6, of which 4 gave electrons to the conduction band", "hydrogen_is": "H on metal", "hydrogen": [{"nearest_O_Å": 2.354, "its_metals": "Zn at 1.86 Å (3 O), In at 1.93 Å (5 O), In at 2.23 Å (5 O)", "Bader_charge_e": -0.49}], "trapped_electrons": {"of_the_highest_filled_level": "Ga with 3 O has 26% (and gains 0.50 e), Zn with 3 O has 11% (and gains 0.17 e)", "closest_of_those_metals": "Ga–Zn at 2.57 Å, against 2.86 in the perfect film"}, "from_the_chosen_site_Å": 0.49, "film's_change": {"furthest_move": "O by 1.71 Å", "move_over_0.5_Å": "4 O, 1 Ga and 1 In", "bonds_broken": "1 In–O, 3 Ga–O and 1 Zn–O", "bonds_made": "2 In–O, 2 Ga–O and 2 Zn–O"}, "trapped_electrons'_Kohn–Sham_level_eV": {"r²SCAN": -0.19, "HSE06": -0.78, "DD-PBE0": -1.56, "HISS": -1.43, "HSE06, relaxed": -0.84}, "formation_energy_eV": {"r²SCAN": 6.85, "HSE06": 6.82, "DD-PBE0": 6.88, "HISS": 7.38, "HSE06, relaxed": 6.81}}, {"charge": "−1", "starting_structures": "69, of which 46 gave electrons to the conduction band, 3 trapped their charge elsewhere in the film and 2 went to another place or bonding", "hydrogen_is": "H on metal", "hydrogen": [{"nearest_O_Å": 2.427, "its_metals": "Zn at 1.65 Å (3 O), Zn at 1.69 Å (3 O)", "Bader_charge_e": -0.46}], "trapped_electrons": {"of_the_highest_filled_level": "In with 4 O has 17% (and gains 0.61 e), In with 5 O has 16% (and gains 0.51 e)", "closest_of_those_metals": "In–In at 2.85 Å, against 3.29 in the perfect film"}, "from_the_chosen_site_Å": 0.98, "film's_change": {"furthest_move": "O by 1.09 Å", "move_over_0.5_Å": "2 O and 1 In", "bonds_broken": "2 In–O and 1 Zn–O", "bonds_made": "3 In–O, 1 Ga–O and 1 Zn–O"}, "atoms_within_3.5_Å_xyz": "H 0.00 0.00 0.00; Zn -1.36 0.15 -0.94; Zn 0.68 -1.18 1.00; O 1.79 -1.53 -0.59; In 1.33 2.26 0.52; Zn 0.36 -1.63 -2.13; O -2.24 1.62 0.07; O -2.68 -1.12 -0.32; In -1.00 1.78 2.09; O -0.65 -2.31 1.81; O -1.37 -0.64 -2.72; O 1.31 0.50 -2.82; O 0.61 3.04 -1.40; O 2.94 1.56 -0.89; O 2.03 -1.54 2.38", "H's_wavenumbers_cm⁻¹": [1618, 849, 580], "trapped_electrons'_Kohn–Sham_level_eV": {"r²SCAN": 0.06, "HSE06": -0.47, "DD-PBE0": -1.22, "HISS": -0.96, "HSE06, relaxed": -0.6}, "formation_energy_eV": {"r²SCAN": 5.21, "HSE06": 4.96, "DD-PBE0": 4.66, "HISS": 5.18, "HSE06, relaxed": 4.92}, "of_which_the_images'_correction_in_r²SCAN_eV": 0.09, "to_add_for_a_free_energy_eV": {"for its O, against 0.2 bar of O₂": {"100 °C": -0.4}, "for its H, against 0.05 bar of H₂": {"100 °C": 0.3}, "note": "Those two gases can't be in equilibrium together. In H₂, water sets a far lower potential for O, which wasn't calculated."}}], "level_(+1/−1)_from_the_conduction_edge_eV": {"r²SCAN": 1.01, "HSE06": 0.84, "DD-PBE0": 0.5, "HISS": 0.62, "HSE06, relaxed": 0.81}, "that_level_with_the_lower_forms_one_hop_away_eV": {"r²SCAN": 1.05, "HSE06": 0.92, "DD-PBE0": 0.57, "HISS": 0.64, "HSE06, relaxed": 0.88}, "stable_charge_at_the_conduction_edge,_before_any_hop": {"r²SCAN": "+1", "HSE06": "+1", "DD-PBE0": "+1", "HISS": "+1", "HSE06, relaxed": "+1"}, "those_methods_agree_on_it": true, "formation_energy_of_this_site's_vacancy_with_no_H,_before_any_settling_elsewhere,_by_charge_eV": {"+2": {"r²SCAN": 3.79, "HSE06": 4.11, "DD-PBE0": 4.89, "HISS": 5.54, "HSE06, relaxed": 4.17}, "0": {"r²SCAN": 4.02, "HSE06": 3.88, "DD-PBE0": 3.94, "HISS": 4.39, "HSE06, relaxed": 3.88}}, "energy_of_filling_it_from_H₂,_for_each_H,_with_electrons_at_the_conduction_edge_eV": {"from charge 0 to +1": {"r²SCAN": -0.81, "HSE06": -0.61, "DD-PBE0": -0.28, "HISS": -0.45, "HSE06, relaxed": -0.57}, "from charge +2 to +1": {"r²SCAN": -0.59, "HSE06": -0.84, "DD-PBE0": -1.24, "HISS": -1.6, "HSE06, relaxed": -0.87}}, "notes": ["At charge 0, in r²SCAN, the highest filled level lies over the conduction edge or within 0.6 eV of it, so in a larger cell the band may take its electrons.", "At charge 0, the form given is a separate and much higher structure, and not the lowest charge's form with one electron fewer, so no level is taken from it.", "At charge −1, in r²SCAN, the highest filled level lies over the conduction edge or within 0.3 eV of it, so in a larger cell the band may take its electrons."], "note_on_the_runs": "A run of rough relaxations has up to four, with the time of all and the steps of the longest.", "run_times": ["rough r²SCAN relaxations of a search, in our DFT code, 14 runs (161 atoms): 42 to 418 s each on 8 vCPUs (AMD EPYC).", "relaxations with a learned potential, and not DFT, 2 runs (161 atoms): 4 to 6 s each on one shared H100.", "rough r²SCAN relaxations of a search, in our DFT code, 29 runs (161 atoms): 169 to 1,608 s each on 4 vCPUs (AMD EPYC, Intel Xeon).", "r²SCAN relaxation and single point, in our DFT code, 6 runs (161 atoms): 141 to 502 s each on 8 vCPUs (AMD EPYC, Intel Xeon).", "single points in HSE06, DD-PBE0, HISS, with the search for lower states, in our DFT code, 2 runs (161 atoms): 43 to 58 s each on one H200.", "HSE06 relaxation and single point, in our DFT code, 2 runs (161 atoms): 19 to 27 s each on one H200.", "r²SCAN force constants by finite differences, in our DFT code, 3 runs (161 atoms): 141 to 184 s each on 8 vCPUs (AMD EPYC).", "single points in HSE06, DD-PBE0, HISS, with the search for lower states, in our DFT code, 2 runs (161 atoms): 38 to 134 s each on one H100.", "HSE06 relaxation and single point, in our DFT code, 2 runs (161 atoms): 27 to 74 s each on one H100.", "the molecule O₂ in each method, in our DFT code (2 atoms): 48 s on one H200.", "the molecule H₂ in each method, in our DFT code (2 atoms): 104 s on one H200.", "single points in r²SCAN, HSE06, DD-PBE0, HISS, with the search for lower states, in our DFT code (161 atoms): 119 s on one H200.", "single points in HSE06, with the search for lower states, in our DFT code (161 atoms): 34 s on one H200."]}